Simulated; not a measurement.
{"formula": "HfV2Se6", "space_group": "C2/m", "property": "magnetic moments under pressure", "method": {"name": "r²SCAN+rVV10, from cells of slightly less and more volume with the shape and atoms relaxed, at 0 K", "program": "dft", "known_error": "In our tests of r²SCAN on three strongly magnetic metals, the net moment's fall with pressure was within 12% of the measured one in two of them, but three times too small in YFe₂, and in 29 crystals whose d ln m/d ln V was 1 or more, another meta-GGA found no magnetic order in half, and typically differed by a factor of two in the rest."}, "notes": ["Its molecules, chains or layers are only weakly bound to one another, so the modulus, and any slope per GPa, is rough.", "The values leave out spin–orbit coupling.", "The remaining notes are on the crystal's structure and ground state.", "Without a U, r²SCAN+rVV10 can turn an insulating sulfide or selenide with moments into a metal, as r²SCAN did GaV₄S₈ in our tests, though most such metals had no gap in HSE06 either.", "r²SCAN+rVV10 can give a metal moments that are too large, or that the real one lacks, and can choose the wrong order."], "caution": "The crystal's structure or ground state is in some doubt; see the notes after the results.", "structure": {"cell": {"a": 16.188, "b": 3.511, "c": 7.558, "beta": 108.64}, "sites": [["Hf", "2a", 0, 0, 0], ["V", "4i", 0.3246, 0, 0.6554], ["Se", "4i", 0.1726, 0, 0.1024], ["Se", "4i", 0.1662, 0, 0.5768], ["Se", "4i", 0.4947, 0, 0.7394]], "relaxed_in": "r²SCAN+rVV10", "starting_structure": "a calculated one from the Alexandria database"}, "values": {"log_moment_slope_with_log_volume": 0.4, "hydrostatic_bulk_modulus_GPa": 30.9}, "ground_state": {"method": "r²SCAN+rVV10", "program": "dft", "energy_above_hull_meV_per_atom": 50, "magnetic_order": "ferromagnetic", "kind_of_order_is_decided_in_this_method": false}, "notes_on_the_results": {"notes": ["With 2% less and more volume (steps of 0.02 in ln V), and the shape and atoms relaxed, in the same magnetic order, the pressure changes by +0.69 and −0.55 GPa, which is a bulk modulus of 30.9 GPa. Each 1% of volume changes a by 0.48%, b by 0.16% and c by 0.53%, and the angles too.", "The integral of the spin density's size, which is 0.44 μB per atom, changes by −0.82% when squeezed and by +0.76% when stretched, so d ln m/d ln V is 0.40. The net moment changes by +0.001 and −0.003 μB per formula unit.", "The remaining notes are on the crystal's structure and ground state.", "The magnetic order is undecided, since the lowest states are too close to rank with confidence."]}, "run_times": {"this_property": ["r²SCAN+rVV10 relaxation in a fixed cell, 9 runs (9 atoms, 450 k-points, spin-polarised): from 20 s (3 steps) to 1.8 min (4 steps) on 16 vCPUs, summing to 8.9 min."]}}